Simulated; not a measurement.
{"formula": "Sr4SbAsBr2", "space_group": "P2/m", "property": "Bader charges", "method": {"name": "r²SCAN+rVV10, with Bader's analysis of the density", "program": "our DFT code", "known_error": "In our tests on over 100 crystals, our DFT code's and VASP's mean charges of an element differed by 0.01 e in the median, and by about 0.3 e at most, in perchlorates, where our DFT code's match a calculation with all the electrons."}, "notes": ["A Bader charge is not an oxidation state: in a salt it's usually smaller, and in an alloy it also counts how the atoms share the space.", "Our own script averages the atoms' charges, and gives any maximum of the density on a bond between two like atoms of a non-metal or metalloid to those atoms.", "The values leave out spin–orbit coupling.", "The remaining notes are on the crystal's structure and ground state.", "The gap in r²SCAN+rVV10 is typically 20 to 30% too narrow, by our tests."], "structure": {"cell": {"a": 7.806, "b": 4.648, "c": 8.074, "beta": 110.2}, "sites": [["Sr", "2m", 0.2196, 0, 0.7311], ["Sr", "2n", 0.2234, 0.5, 0.2518], ["Sb", "1a", 0, 0, 0], ["As", "1f", 0, 0.5, 0.5], ["Br", "1e", 0.5, 0.5, 0], ["Br", "1g", 0.5, 0, 0.5]], "relaxed_in": "r²SCAN+rVV10", "starting_structure": "a calculated one from the Alexandria database"}, "values": {"mean_charges_e": {"Sr": 1.45, "Sb": -1.97, "As": -2.03, "Br": -0.9}, "mean_basin_volumes_Å3": {"Sr": 21.3, "Sb": 54.3, "As": 47.5, "Br": 43.9}}, "ground_state": {"method": "r²SCAN+rVV10", "program": "our DFT code", "energy_above_hull_meV_per_atom": 35, "magnetic_order": "none"}, "run_times": {"this_property": ["Our DFT code, r²SCAN+rVV10 single point with Bader charges (8 atoms, 128 k-points): 47 s on 4 vCPUs (Intel Xeon)."]}}